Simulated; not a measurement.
{"formula": "Li2PbGeS4", "space_group": "I-42m", "property": "an insulator's gap by GW with its levels iterated, and r²SCAN's screening held", "method": {"name": "evGW₀, starting from the crystal as relaxed in r²SCAN", "program": "VASP 6.6.1; our DFT code", "as_run": ["evGW₀, by VASP on top of our DFT code's G₀W₀, on the structure that r²SCAN relaxed in our DFT code, without spin–orbit coupling or phonons. The levels in G are iterated, while the orbitals and the screening stay r²SCAN's."], "by_quantity": ["band gap, least direct gap: evGW₀"], "in_general": "The quasiparticle levels are put back into the Green's function until they reproduce themselves, while the orbitals and the screening stay r²SCAN's. That suits s and p semiconductors, and fails where r²SCAN's bands are poor. Spin–orbit coupling and phonons are left out. On nine simple solids it missed measured gaps, with phonons' effect removed, by 0.1 eV on average and 0.4 at worst. Our DFT code calculates the first step and VASP the further cycles. Our own scripts extrapolate the first step in plane waves and k-points, add the cycles' change, and interpolate onto denser bands."}, "notes": ["evGW₀, by VASP on top of our DFT code's G₀W₀, on the structure that r²SCAN relaxed in our DFT code, without spin–orbit coupling or phonons. The levels in G are iterated, while the orbitals and the screening stay r²SCAN's.", "Spin–orbit coupling on Pb can narrow the gap by tenths of an eV or more where its p or d states form a band edge, above all a degenerate one."], "values": {"band_gap_by_evGW₀_in_eV": 3.64, "least_direct_gap_by_evGW₀_in_eV": 3.69}, "structure": {"cell": {"a": 6.523, "c": 7.871}, "sites": [["Li", "4d", 0, 0.5, 0.25], ["Pb", "2a", 0, 0, 0], ["Ge", "2b", 0, 0, 0.5], ["S", "8i", 0.197, 0.197, 0.3388]], "relaxed_in": "r²SCAN", "starting_structure": "a measured one from the Crystallography Open Database"}, "notes_on_the_results": {"notes": ["Band gap by evGW₀: 3.64 eV, indirect, from the zone-boundary point k = (0.5, 0, 0.5) to a point near k = (0.29, 0.29, 0.57). The least direct gap is 3.69 eV, at a point near k = (0.65, 0, 0.21). Other k-points, in another valley or along a flat band, lie so near an edge in energy that whether the gap is direct is too close to tell. Here k is in the reciprocal axes of the conventional cell.", "Between the two edge states r²SCAN gives a gap of 2.62 eV, one step of GW from it gives 3.53 and evGW₀ gives 3.64.", "One step keeps only the share Z of the correction, 0.76 at the top and 0.79 at the bottom, and iterating the levels restores part of the rest.", "Convergence: the first step is our DFT code's, extrapolated in its k-mesh and basis, with a remainder that is fitted to higher cutoffs in small cells. What the cycles add to it is VASP's, on 16 k-points with the screening cut off at 100 eV. The numerical error is about ±0.10 eV, its largest part from the first step's extrapolations."], "on_the_method": {"caveats": ["The numerical error is about ±0.10 eV, its largest part from the first step's extrapolations."], "uncertainty_of_the_calculation": {"band gap": "0.1 eV"}}}, "run_times": {"this_calculation": ["Our DFT code, G₀W₀@r²SCAN quasiparticle energies with their ground state, 6 runs (8 atoms): from 22 s (4 k-points, 409 bands, 100 eV screening cutoff) to 12 min (4 k-points, 1,627 bands, 260 eV screening cutoff) on 4 vCPUs (Intel Xeon), summing to 23 min.", "Our DFT code, r²SCAN single point with band energies (8 atoms, 75 k-points, bands at 5 k-points): 7 s on 4 vCPUs (Intel Xeon)."]}}